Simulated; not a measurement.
{"formula": "NaCaCeCl6", "space_group": "P-31c", "property": "effective masses", "method": {"name": "r²SCAN+U without spin–orbit coupling or phonons, as the bare bands' conductivity masses, averaged over each edge's carriers at 300 K", "program": "The DFT code and BoltzTraP2 26.3.1"}, "notes": ["A carrier's mass is the harmonic mean over directions.", "The distance to the next band is the least at one k-point, among the states within 0.1 eV of the edge.", "A density-of-states mass is that of one band with both spins which would hold as many carriers.", "The moments are held in their order, which a real crystal may have lost at 300 K. Another order, even of nearly the same energy, can halve or double a heavy mass.", "Values are capped at 50 mₑ. A heavier mass is only rough, and the interpolation's noise can make it far too light.", "These masses can depend strongly on the U, and with the same U two codes differed by a quarter in one of our tests. Real carriers in such a crystal may hop as small polarons, which are left out.", "The remaining notes are on the crystal's structure and ground state.", "In our tests on UO₂, CeO₂ and CeF₃, the gap in r²SCAN+U was about 1 to 3 eV too narrow (against the measured gaps in Chen and Kaltsoyannis, J. Phys. Chem. C 126, 11426, 2022; Lukens et al., Chemical Science, 2023; and Itoh et al., Journal of Luminescence, 2009).", "r²SCAN+U can choose the wrong magnetic order, or give one to a crystal that really has none."], "caution": "Some of these results are doubtful; see the notes after them.", "values": {"electron_mass_mₑ": "over 50", "electron_masses_by_direction_mₑ": {"in the ab plane": "over 50", "along c": "over 50"}, "electron_density_of_states_mass_mₑ": 37, "effective_density_of_conduction_states_at_300_K_per_cm3": 5.7e+21, "conduction_bottom_at": "M", "distance_to_the_next_conduction_band_of_its_spin_eV": 0.0, "distance_to_the_conduction_bottom_of_the_other_spin_eV": 0.81, "hole_mass_mₑ": "over 50", "hole_masses_by_direction_mₑ": {"in the ab plane": "over 50", "along c": "over 50"}, "hole_density_of_states_mass_mₑ": 28, "effective_density_of_valence_states_at_300_K_per_cm3": 3.6e+21, "valence_top_at": "M", "distance_to_the_next_valence_band_of_its_spin_eV": 0.0, "distance_to_the_valence_top_of_the_other_spin_eV": 1.96}, "structure": {"cell": {"a": 7.085, "c": 12.114}, "sites": [["Na", "2b", 0, 0, 0], ["Ca", "2c", "1/3", "2/3", 0.25], ["Ce", "2d", "2/3", "1/3", 0.25], ["Cl", "12i", 0.0039, 0.3469, 0.1273]], "relaxed_in": "r²SCAN+U (U = 1 eV on Ce)", "starting_structure": "a calculated one from the Alexandria database"}, "ground_state": {"method": "r²SCAN+U", "program": "dft", "energy_above_hull_meV_per_atom": 38, "magnetic_order": "ferromagnetic", "kind_of_order_is_decided_in_this_method": false}, "notes_on_the_results": {"notes": ["Electrons, whose edge lies at M: 570 mₑ in the ab plane and 920 along c, with a harmonic mean of 650. Their density-of-states mass, that of one band with both spins which would hold as many carriers as all their valleys do, is 37.0 mₑ. Two bands of one spin meet at the edge, to within 5 meV. The other spin's edge lies about 0.81 eV higher.", "Holes, whose edge lies at M: 29000 mₑ in the ab plane and 62000 along c, with a harmonic mean of 35000. Their density-of-states mass, that of one band with both spins which would hold as many carriers as all their valleys do, is 27.6 mₑ. Two bands of one spin meet at the edge, to within 5 meV. The other spin's edge lies about 1.96 eV lower.", "The gap of these bands, 2.16 eV, is well under HSE06's, 4.85, so their edges may be other states than the real ones, or have other shapes.", "The conduction band may be cerium's 4f, which r²SCAN misplaces.", "The interpolation failed our checks on a uniform k-mesh of 144 points, so these masses are from one of 1,008, with any finer points near the band edges.", "The remaining notes are on the crystal's structure and ground state.", "The magnetic order is undecided, since the lowest states are too close to rank with confidence. The spins lie 7.1 Å or more apart and hardly couple, so they would be paramagnetic at all but the lowest temperatures."], "on_the_method": {"known_error": "We have no test on magnets or on bands as narrow as its electrons' and holes', whose masses depend strongly on the functional and the U, and whose real carriers often hop as small polarons."}}, "run_times": {"this_property": ["r²SCAN+U single point with band energies, 15 runs (18 atoms, 75 k-points, spin-polarised): from 30 s (bands at 24 k-points) to 3.0 min (bands at 320 k-points) on 16 vCPUs (Intel Xeon), summing to 22 min.", "BoltzTraP2, band interpolation and Boltzmann transport, 3 runs (18 atoms, 8 bands): from 4 s (112 irreducible k-points) to 5 s (40 irreducible k-points) on 4 vCPUs (Intel Xeon), summing to 14 s.", "Together these used 5.8 vCPU-hours."]}}